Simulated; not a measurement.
{"step": "cyclo[C(CH2CH3)CH2CH2CH2CH2]* → cyclo[C(CH2CH3)CH2CH2CH2CH]* + H*", "face": "Mo(110)", "about": "Part of a network of reactions for the thermal atomic layer deposition of Mo on itself. The slab was cut from the crystal at rev-vdW-DF2's lattice (a = 3.149 Å), and is 6.7 Å thick, with its lowest 50% of atoms held. In rev-vdW-DF2's tests of this slab with Cl, CO and an adatom, a finer k-mesh than the energies' moved an energy of adsorption by up to 0.03 eV (1.5%), a wider cell (where the site was the same) by 0.02 eV (0.8%), and more held layers by 0.02 eV (0.9%), where the percentages are of those energies' mean size. ", "method": "Plane-wave PAW DFT in our DFT code. rev-vdW-DF2 made the structures and vibrations, from starts that learned potentials proposed, and r²SCAN+rVV10, optB88-vdW and RPBE are single points on those structures. optB88-vdW is close kin to rev-vdW-DF2, so their agreement shows little, and RPBE has no dispersion, so it binds large fragments too weakly. A star marks what is adsorbed. Each fragment is alone in its cell on a clean face, where a film that grows is crowded and rough. Energies are electronic, with no zero-point energy unless they say so. The slab is Mo64, with its lowest 32 atoms held, in a cell of 1.12 nm² by 25 Å, with a dipole correction. Its k-mesh is 2×2 shifted for structures and 3×3 for energies, which are extrapolated from a Gaussian smearing of 0.2 eV. Each energy had a search for lower electronic states. rev-vdW-DF2's also tested for a magnet, and the other methods have spin only where it found one. Wavenumbers are with the slab held still, so by the reduced mass the stretch of a bond to one of its atoms is too low, by up to about half where that atom is much the lighter. Reactants and products are each at their lowest found, and apart, from runs that aren't among those timed here. Atoms count as bonded within 1.22 times the sum of their covalent radii plus 0.1 Å, and hollows of different stacking aren't told apart.", "search": "The learned potential PET-MAD began 18 scans and 40 guesses with the bonds half made, and refined the lowest, which it also tried at 24 other places. Another learned potential climbed from 32 copies of the lowest tops. DFT tried 4 of the lowest paths, and a lower one may exist. Moves between sites and conformers are taken to be faster than the step. One calculator jumped between all these structures, which is the likely cause of any warning on its trajectory's energy.", "known_errors": ["Against 15 barriers of small molecules on Ru, Rh, Ir and NiAl, derived from measurements (three are those of functionals that match molecular beams, one of them RPBE), the mean absolute error was 0.41 eV (46% of the mean size) in rev-vdW-DF2, 0.50 (55%) in r²SCAN+rVV10, 0.35 (39%) in optB88-vdW and 0.16 (18%) in RPBE. On average rev-vdW-DF2 put the 7 from the gas 0.56 eV (77%) too low, the 5 splittings on the surface 0.29 eV (31%) too low and the 3 recombinations 0.28 eV (22%) too high. In rev-vdW-DF2, 29 differences between them of over 0.2 eV (0.87 on average) were 58% off, and 86% had the right sign. So rev-vdW-DF2 missed our pass mark (0.2 eV and 25%, with differences under 50% off and 85% right in sign). RPBE met it. Trends between faces are barely tested. No measured case had a halogen, a precursor or a large ligand, or was on Mo or a silicide.", "A random 162 steps were searched again on PET-MAD alone, about three times as hard and from another seed. In rev-vdW-DF2 its top was over 0.1 eV lower (about 14% of a typical barrier) in 24, and that much higher in 11. Only 10 of the lower ones were converged saddles that lead to the products, and those were at most 0.5 eV lower.", "As a test of the program alone, VASP made r²SCAN+rVV10 single points on the same structures for 1099 steps of smaller fragments without spin. Its barriers differed from our DFT code's by a mean 0.004 eV (0.6% of their mean size), and by at most 0.03."], "outcome": "The top is a saddle that was converged on DFT's forces, with a negative curvature along its mode. DFT relaxations from its two sides gave the structures before and after it. Those could stop at 0.05 eV/Å, so either may be a shelf and no true minimum.", "top_above_the_reactants_eV": {"rev-vdW-DF2": 0.15, "r²SCAN+rVV10": 0.16, "optB88-vdW": 0.17, "RPBE": 0.25, "range": "0.10 eV, 55% of their mean size (0.02 eV without RPBE)"}, "reaction_energy_eV": {"rev-vdW-DF2": -0.83, "r²SCAN+rVV10": -0.91, "optB88-vdW": -0.79, "RPBE": -0.67, "range": "0.24 eV, 30% of their mean size (0.12 eV without RPBE)", "signs": "agree"}, "rates": {"about": "By transition-state theory, at kT/h over the highest in free energy of the top and the two sides, with no tunnelling, diffusion or count of equivalent paths. Where two fragments meet, a constant is per site, and is to be multiplied by both coverages. The adsorbate's atoms vibrate harmonically on a rigid slab, with imaginary modes and those under 50 cm⁻¹ raised to that, which understates the entropy of what is loosely bound.", "°C": [200, 300, 400], "forward": {"rev-vdW-DF2_zero_point_change_to_the_top_eV": -0.12, "rev-vdW-DF2_prefactor_over_the_top_at_300_°C_per_s": "4.9e+12", "log10_rate_constant_per_s": {"rev-vdW-DF2": [12.4, 12.5, 12.6], "r²SCAN+rVV10": [12.2, 12.4, 12.5], "optB88-vdW": [12.1, 12.3, 12.4], "RPBE": [11.3, 11.6, 11.8], "range": [1.1, 0.9, 0.8], "range_without_RPBE": [0.3, 0.2, 0.2]}}, "backward": {"rev-vdW-DF2_zero_point_change_to_the_top_eV": 0.02, "rev-vdW-DF2_prefactor_over_the_top_at_300_°C_per_s": "1.8e+13", "log10_rate_constant_per_s": {"rev-vdW-DF2": [2.5, 4.4, 5.8], "r²SCAN+rVV10": [1.5, 3.6, 5.1], "optB88-vdW": [2.8, 4.6, 6.0], "RPBE": [3.2, 5.0, 6.2], "range": [1.7, 1.4, 1.1], "range_without_RPBE": [1.3, 1.0, 0.9]}}}, "in_rev-vdW-DF2": {"apart": {"cyclo[C(CH2CH3)CH2CH2CH2CH2]*": "C to 1 Mo (×3); H to 1 Mo (×3)", "cyclo[C(CH2CH3)CH2CH2CH2CH]*": "H to 1 Mo (×3); C to 1 Mo (×2); C to 3 Mo", "H*": "H to 3 Mo"}, "along_the_path": {"before": {"eV_against_the_top_on_the_structures_mesh": -0.11, "parting_C9–H10_Å": 1.21, "bonded": "H to 1 Mo (×3); C to 1 Mo (×2)"}, "top": {"eV_against_the_top_on_the_structures_mesh": 0.0, "parting_C9–H10_Å": 1.53, "bonded": "H to 1 Mo (×3); C to 1 Mo (×2)"}, "after": {"eV_against_the_top_on_the_structures_mesh": -0.3, "parting_C9–H10_Å": 2.29, "bonded": "C to 1 Mo (×4); H to 1 Mo (×2); H to 3 Mo"}}, "at_the_top": {"bonds_to_the_slab_Å": {"H7–Mo(s)": [2.02], "C8–Mo(s)": [2.38], "C9–Mo(s)": [2.41], "H10–Mo(s)": [1.82], "H19–Mo(s)": [2.13]}, "own_bonds_Å": {"C1–C5": 1.52, "C5–H7": 1.15, "C5–C8": 1.53, "C8–C9": 1.46, "C9–C12": 1.52, "C12–C15": 1.53, "C8–C18": 1.54, "C15–C18": 1.53}, "bader_charge_e": -0.57, "bader_charges_e": {"C1": 0.02, "C5": 0.01, "C8": -0.21, "C9": -0.12, "C12": 0.04, "C15": 0.04, "C18": 0.01}, "work_function_eV": {"clean": 4.84, "with_it": 3.72}, "d_band_centre_of_the_bonded_atoms_when_clean_eV": -0.21, "largest_move_of_a_slab_atom_Å": 0.16, "wavenumbers_cm-1": "782i 56 67 75 106 167 196 224 270 278 300 374 416 500 559 578 631 714 768 810 819 901 920 941 989 1016 1033 1045 1064 1081 1103 1137 1157 1161 1190 1229 1239 1273 1290 1322 1351 1395 1413 1419 1425 1471 1522 1625 2418 2564 2737 2861 2890 2896 2909 2944 2961 2987 3009 3047", "structure_Å": "C1 0.00 0.00 3.29; H2 -0.84 0.16 2.59; H3 -0.26 0.49 4.24; H4 0.07 -1.08 3.46; C5 1.32 0.54 2.74; H6 2.09 0.42 3.52; H7 1.74 -0.23 2.00; C8 1.35 2.00 2.30; C9 0.18 2.85 2.54; H10 -0.56 3.49 1.38; H11 -0.73 2.36 2.89; C12 0.60 4.09 3.33; H13 0.40 3.89 4.40; H14 0.04 5.00 3.05; C15 2.11 4.22 3.09; H16 2.31 4.91 2.24; H17 2.64 4.67 3.94; C18 2.58 2.79 2.78; H19 3.51 2.79 2.14; H20 2.97 2.31 3.70; Mo(s) 1.41 0.10 0.04; Mo(s) 0.52 2.66 0.16; Mo(s) 3.26 2.67 0.03"}}, "run_times": ["a search for a fragment's poses with the learned potential PET-MAD (84 atoms): 541 s on 16 vCPUs (AMD EPYC).", "a search for a step's saddles with the learned potential PET-MAD (84 atoms): 470 s on 16 vCPUs (AMD EPYC).", "rev-vdW-DF2 search for a saddle and its ends in our DFT code, with the learned potential PET-MAD choosing the steps, 2 runs (84 atoms): 683 to 704 s each on 16 vCPUs (AMD EPYC, Intel Xeon).", "rev-vdW-DF2 relaxation of a slab in our DFT code (64 atoms): 29 s on 16 vCPUs (AMD EPYC).", "rev-vdW-DF2 single point on a slab in our DFT code, with a search for lower electronic states, 3 runs (64 to 84 atoms): 20 to 1,440 s each on 16 vCPUs (AMD EPYC, Intel Xeon).", "r²SCAN+rVV10 single point on a slab in our DFT code, with a search for lower electronic states, 2 runs (64 to 84 atoms): 166 to 188 s each on 16 vCPUs (AMD EPYC).", "optB88-vdW single point on a slab in our DFT code, with a search for lower electronic states, 2 runs (64 to 84 atoms): 41 to 55 s each on 16 vCPUs (AMD EPYC).", "RPBE single point on a slab in our DFT code, with a search for lower electronic states, 2 runs (64 to 84 atoms): 45 to 140 s each on 16 vCPUs (AMD EPYC, Intel Xeon).", "searches for saddles and their ends with a learned potential, and not DFT (84 atoms): 14 s on one shared H100.", "rev-vdW-DF2 force constants of an adsorbate by finite differences in our DFT code, 4 runs (84 atoms): 540 to 1,226 s each on 16 vCPUs (AMD EPYC, Intel Xeon)."]}